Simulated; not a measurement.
{"formula": "Sr2AuScO6", "space_group": "Fm-3m", "property": "band gap", "method": {"name": "HSE06, without phonons or spin–orbit coupling, but for the values that name the coupling", "program": "dft", "known_error": "In our one test on a compound with trivalent Cu, Ag or Au, the mixed-valent AgO, HSE06's gap was a few tenths of an eV narrower than the measured one, though it often overstates other metals' gaps between d levels."}, "notes": ["If this gap lies between the filled and the empty d levels of Au, excitations within that shell can absorb light far below it.", "The change that spin–orbit coupling makes to the gap is from HSE06 made self-consistent with it."], "values": {"band_gap_eV": 3.27, "gap_type": "direct", "valence_top_at": "X", "conduction_bottom_at": "X", "least_direct_gap_eV": 3.27, "band_gap_with_spin_orbit_eV": 3.2, "least_direct_gap_with_spin_orbit_eV": 3.2}, "structure": {"cell": {"a": 8.029}, "sites": [["Sr", "8c", 0.25, 0.25, 0.25], ["Au", "4a", 0, 0, 0], ["Sc", "4b", 0.5, 0.5, 0.5], ["O", "24e", 0.2453, 0, 0]], "relaxed_in": "r²SCAN", "starting_structure": "a calculated one from the Alexandria database"}, "ground_state": {"method": "r²SCAN", "program": "dft", "energy_above_hull_meV_per_atom": 36, "band_gap_eV": 1.99, "band_gap_with_spin_orbit_eV": 1.92, "magnetic_order": "none"}, "notes_on_the_results": {"notes": ["In hindsight, the test on AgO probably shows no error of HSE06's."]}, "run_times": {"this_property": ["HSE06 single point (10 atoms, 4×4×4 k-mesh): 11 s on 16 vCPUs (Intel Xeon).", "HSE06 single point with band energies (10 atoms, 3×3×3 k-mesh, bands at 1 k-point): 7 s on 16 vCPUs (Intel Xeon).", "HSE06+SOC single point with band energies (10 atoms, 3×3×3 k-mesh, bands at 1 k-point): 32 s on 16 vCPUs (Intel Xeon).", "Together these used 13 vCPU-minutes."]}}